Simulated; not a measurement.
{"formula": "Sn3Ge2Te6", "space_group": "R-3m", "property": "electric field gradients and quadrupole couplings", "method": {"name": "r²SCAN+rVV10", "program": "dft", "known_error": "In our tests on 74 crystals, 83 quadrupole couplings of various elements lay typically 10% from the measured ones, and within 25% four times in five, though small ones can be far off."}, "notes": ["The gradients are for atoms at rest. Vzz is the tensor's principal value of largest size. A coupling is the size of eQVzz/h, for the isotope's tabulated quadrupole moment Q (Stone, IAEA, INDC(NDS)-0833, 2021). A site's number counts its element's sites in the structure's order.", "Spin–orbit coupling is left out, which can move the gradients at and beside Sn and Te. In our tests it moved some heavy elements' by next to nothing, and Bi's in Bi₂Se₃ by over half."], "caution": "Some of these results are doubtful; see the notes after them.", "values": {"sites": {"Sn1": {"Vzz_1e21_V_per_m2": null}, "Sn2": {"Vzz_1e21_V_per_m2": -1.01, "asymmetry": 0.0}, "Ge": {"Vzz_1e21_V_per_m2": -0.51, "asymmetry": 0.0, "Vzz_axis": "along c", "isotope": "73Ge", "quadrupole_coupling_size_MHz": 2.41, "highest_NQR_line_MHz": 0.401}, "Te1": {"Vzz_1e21_V_per_m2": 2.91, "asymmetry": 0.0}, "Te2": {"Vzz_1e21_V_per_m2": -6.73, "asymmetry": 0.0}, "Te3": {"Vzz_1e21_V_per_m2": 8.67, "asymmetry": 0.0}}}, "structure": {"cell": {"a": 4.24, "c": 63.524}, "sites": [["Sn", "3a", 0, 0, 0], ["Sn", "6c", 0, 0, 0.272], ["Ge", "6c", 0, 0, 0.4549], ["Te", "6c", 0, 0, 0.0881], ["Te", "6c", 0, 0, 0.1898], ["Te", "6c", 0, 0, 0.3624]], "relaxed_in": "r²SCAN+rVV10", "starting_structure": "a calculated one from the Alexandria database"}, "ground_state": {"method": "r²SCAN+rVV10", "program": "dft", "energy_above_hull_meV_per_atom": 24, "magnetic_order": "none"}, "notes_on_the_results": {"notes": ["In 10²¹ V/m², Vzz comes out as +0.06 (asymmetry 0.00) at Sn1. That isn't given as a value, since it changes much with the k-points.", "At Ge, a coarser mesh of k-points changes the gradient by 11%.", "By Löwdin's projections, Ge's p orbital along the axis of Vzz holds 0.78 electrons, and the two across it 0.74 each on average. These counts move charge from anions to cations, so they compare only between sites with like neighbours, and to about 0.03 electron. In our tests an imbalance of under 0.2 electron followed the gradient poorly.", "At Sn2, Te1, Te2 and Te3, a coarser mesh of k-points may change the gradient by up to a quarter, or by 0.04 × 10²¹ V/m² where it is small."]}, "run_times": {"this_property": ["r²SCAN+rVV10 single point with electric field gradients, 2 runs (11 atoms): 12 s (361 k-points) and 24 s (625 k-points) on 16 vCPUs.", "r²SCAN+rVV10 single point (11 atoms, 361 k-points): 14 s on 16 vCPUs (AMD EPYC).", "Together these used 13 vCPU-minutes."]}}